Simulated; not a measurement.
{"formula": "C10H8MnN6O4S2", "space_group": "P-1", "property": "infrared spectrum", "method": {"name": "r²SCAN+rVV10, from the harmonic vibrations at Γ and the Born charges, with those charges from Berry phases, and with the electronic permittivity in HSE06", "program": "dft", "known_error": "In our tests of r²SCAN on 200 measured infrared and Raman lines of 41 crystals, half of the frequencies were within 1.6% and nine in ten within 7%, soft ones worst, but no intensity was compared with a measurement; none of those tests was on a magnet."}, "notes": ["In our tests HSE06's electronic permittivity was 5% below the measured one in MnO, and 7 to 25% below PBEsol+U's in four oxides.", "By symmetry, the optical modes are 45Ag, seen in Raman spectra alone; and 45Au, seen in infrared spectra alone.", "Only a few kinds of bond are examined in naming a mode's motion, so it may also stretch others.", "The lines are at their harmonic, transverse frequencies. Stability away from Γ wasn't calculated. Intensities are areas, averaged over directions and for a mole of the formula as it's written. A relative one has the largest as 100, and is null where symmetry forbids the line. Only the main shares of the kinetic energy are given.", "Harmonic stretches of bonds to H lie several per cent above the real ones.", "The remaining notes are on the crystal's structure and ground state.", "Without a U, the gap in r²SCAN+rVV10 of a compound with moments on an open d shell can be several times too narrow.", "r²SCAN+rVV10 can choose the wrong magnetic order, or give one to a crystal that really has none."], "structure": {"cell": {"a": 6.846, "b": 7.014, "c": 8.114, "alpha": 83.77, "beta": 67.2, "gamma": 75.21}, "sites": [["Mn", "1a", 0, 0, 0], ["C", "2i", 0.1562, 0.304, 0.6821], ["C", "2i", 0.1834, 0.9079, 0.5298], ["C", "2i", 0.1976, 0.0042, 0.3715], ["C", "2i", 0.3528, 0.5405, 0.9197], ["C", "2i", 0.4293, 0.3509, 0.9654], ["O", "2i", 0.0283, 0.177, 0.1865], ["O", "2i", 0.351, 0.8714, 0.9125], ["N", "2i", 0.0144, 0.0947, 0.3412], ["N", "2i", 0.0674, 0.2241, 0.8166], ["N", "2i", 0.4238, 0.6899, 0.9544], ["H", "2i", 0.2355, 0.5807, 0.8557], ["H", "2i", 0.3249, 0.8336, 0.5605], ["H", "2i", 0.3507, 0.0159, 0.266], ["H", "2i", 0.3739, 0.2279, 0.9445], ["S", "2i", 0.2802, 0.4119, 0.5006]], "relaxed_in": "r²SCAN+rVV10", "starting_structure": "a measured one from the Crystallography Open Database"}, "values": {"infrared_active_lines": 45, "strongest_line_cm-1": 2064, "its_intensity_km_per_mol": 3832, "total_intensity_km_per_mol": 12935, "highest_polar_longitudinal_frequency_cm-1": 3233, "lines": [{"frequency_cm-1": 54, "symmetry": "Au", "relative_intensity": 0, "raman_active": false, "kinetic_energy": "S 73%"}, {"frequency_cm-1": 64, "symmetry": "Ag", "relative_intensity": null, "raman_active": true, "kinetic_energy": "S 53%, C 20%"}, {"frequency_cm-1": 82, "symmetry": "Au", "relative_intensity": 0, "raman_active": false, "kinetic_energy": "S 48%, C 17%"}, {"frequency_cm-1": 82, "symmetry": "Ag", "relative_intensity": null, "raman_active": true, "kinetic_energy": "O 47%, C 21%, S 17%", "motion": "turns C₄H₄O₂N₂ groups"}, {"frequency_cm-1": 92, "symmetry": "Au", "relative_intensity": 0, "raman_active": false, "kinetic_energy": "C 39%, N 28%, O 24%", "motion": "shifts C₄H₄O₂N₂ groups"}, {"frequency_cm-1": 103, "symmetry": "Au", "relative_intensity": 0, "raman_active": false, "kinetic_energy": "C 37%, N 31%", "motion": "shifts C₄H₄O₂N₂ groups"}, {"frequency_cm-1": 111, "symmetry": "Ag", "relative_intensity": null, "raman_active": true, "kinetic_energy": "S 76%"}, {"frequency_cm-1": 117, "symmetry": "Ag", "relative_intensity": null, "raman_active": true, "kinetic_energy": "S 36%, C 31%, N 24%", "motion": "shifts SCN groups"}, {"frequency_cm-1": 118, "symmetry": "Au", "relative_intensity": 0, "raman_active": false, "kinetic_energy": "C 41%, N 24%", "motion": "shifts C₄H₄O₂N₂ groups"}, {"frequency_cm-1": 128, "symmetry": "Ag", "relative_intensity": null, "raman_active": true, "kinetic_energy": "C 65%", "motion": "turns C₄H₄O₂N₂ groups"}, {"frequency_cm-1": 130, "symmetry": "Au", "relative_intensity": 0, "raman_active": false, "kinetic_energy": "C 31%, S 26%, N 20%"}, {"frequency_cm-1": 143, "symmetry": "Ag", "relative_intensity": null, "raman_active": true, "kinetic_energy": "O 41%, C 32%", "motion": "turns C₄H₄O₂N₂ groups"}, {"frequency_cm-1": 151, "symmetry": "Ag", "relative_intensity": null, "raman_active": true, "kinetic_energy": "N 60%, C 17%"}, {"frequency_cm-1": 159, "symmetry": "Ag", "relative_intensity": null, "raman_active": true, "kinetic_energy": "C 56%, N 21%", "motion": "turns C₄H₄O₂N₂ groups"}, {"frequency_cm-1": 159, "symmetry": "Au", "relative_intensity": 3, "raman_active": false, "kinetic_energy": "N 41%, Mn 31%, C 19%"}, {"frequency_cm-1": 175, "symmetry": "Au", "relative_intensity": 2, "raman_active": false, "kinetic_energy": "N 36%, Mn 32%, C 18%"}, {"frequency_cm-1": 185, "symmetry": "Ag", "relative_intensity": null, "raman_active": true, "kinetic_energy": "O 38%, N 24%, S 19%", "motion": "turns C₄H₄O₂N₂ groups"}, {"frequency_cm-1": 186, "symmetry": "Au", "relative_intensity": 1, "raman_active": false, "kinetic_energy": "C 42%, N 25%, Mn 21%"}, {"frequency_cm-1": 193, "symmetry": "Ag", "relative_intensity": null, "raman_active": true, "kinetic_energy": "N 37%, O 27%, C 24%", "motion": "turns C₄H₄O₂N₂ groups"}, {"frequency_cm-1": 193, "symmetry": "Au", "relative_intensity": 2, "raman_active": false, "kinetic_energy": "Mn 41%, C 32%"}, {"frequency_cm-1": 233, "symmetry": "Ag", "relative_intensity": null, "raman_active": true, "kinetic_energy": "N 35%, O 30%, C 20%"}, {"frequency_cm-1": 258, "symmetry": "Au", "relative_intensity": 6, "raman_active": false, "kinetic_energy": "O 63%, C 15%", "motion": "bends C₄H₄O₂N₂ groups"}, {"frequency_cm-1": 301, "symmetry": "Au", "relative_intensity": 5, "raman_active": false, "kinetic_energy": "O 46%, Mn 28%", "motion": "stretches Mn–O"}, {"frequency_cm-1": 316, "symmetry": "Au", "relative_intensity": 9, "raman_active": false, "kinetic_energy": "Mn 47%, O 22%"}, {"frequency_cm-1": 392, "symmetry": "Ag", "relative_intensity": null, "raman_active": true, "kinetic_energy": "C 37%, O 34%, N 22%", "motion": "bends C₄H₄O₂N₂ groups"}, {"frequency_cm-1": 404, "symmetry": "Ag", "relative_intensity": null, "raman_active": true, "kinetic_energy": "O 38%, C 36%, N 21%", "motion": "bends C₄H₄O₂N₂ groups"}, {"frequency_cm-1": 421, "symmetry": "Au", "relative_intensity": 2, "raman_active": false, "kinetic_energy": "O 64%, C 26%", "motion": "bends C₄H₄O₂N₂ groups"}, {"frequency_cm-1": 436, "symmetry": "Au", "relative_intensity": 3, "raman_active": false, "kinetic_energy": "O 47%, C 39%", "motion": "bends C₄H₄O₂N₂ groups"}, {"frequency_cm-1": 441, "symmetry": "Au", "relative_intensity": 0, "raman_active": false, "kinetic_energy": "C 52%, O 29%, H 16%", "motion": "bends C₄H₄O₂N₂ groups"}, {"frequency_cm-1": 446, "symmetry": "Au", "relative_intensity": 0, "raman_active": false, "kinetic_energy": "C 72%, H 23%", "motion": "bends C₄H₄O₂N₂ groups"}, {"frequency_cm-1": 479, "symmetry": "Ag", "relative_intensity": null, "raman_active": true, "kinetic_energy": "C 72%, N 23%", "motion": "bends SCN groups"}, {"frequency_cm-1": 482, "symmetry": "Au", "relative_intensity": 0, "raman_active": false, "kinetic_energy": "C 72%, N 23%", "motion": "bends SCN groups"}, {"frequency_cm-1": 488, "symmetry": "Au", "relative_intensity": 0, "raman_active": false, "kinetic_energy": "C 72%, N 23%", "motion": "bends SCN groups"}, {"frequency_cm-1": 490, "symmetry": "Ag", "relative_intensity": null, "raman_active": true, "kinetic_energy": "C 72%, N 22%", "motion": "bends SCN groups"}, {"frequency_cm-1": 507, "symmetry": "Ag", "relative_intensity": null, "raman_active": true, "kinetic_energy": "O 54%, N 32%", "motion": "bends C₄H₄O₂N₂ groups"}, {"frequency_cm-1": 508, "symmetry": "Ag", "relative_intensity": null, "raman_active": true, "kinetic_energy": "O 55%, N 32%", "motion": "bends C₄H₄O₂N₂ groups"}, {"frequency_cm-1": 522, "symmetry": "Ag", "relative_intensity": null, "raman_active": true, "kinetic_energy": "O 37%, C 32%, N 19%", "motion": "bends C₄H₄O₂N₂ groups"}, {"frequency_cm-1": 532, "symmetry": "Ag", "relative_intensity": null, "raman_active": true, "kinetic_energy": "O 38%, C 32%, N 18%", "motion": "bends C₄H₄O₂N₂ groups"}, {"frequency_cm-1": 534, "symmetry": "Au", "relative_intensity": 2, "raman_active": false, "kinetic_energy": "N 56%, H 28%", "motion": "bends C₄H₄O₂N₂ groups"}, {"frequency_cm-1": 545, "symmetry": "Au", "relative_intensity": 0, "raman_active": false, "kinetic_energy": "N 57%, H 26%", "motion": "bends C₄H₄O₂N₂ groups"}, {"frequency_cm-1": 691, "symmetry": "Ag", "relative_intensity": null, "raman_active": true, "kinetic_energy": "C 82%", "motion": "bends C₄H₄O₂N₂ groups"}, {"frequency_cm-1": 698, "symmetry": "Ag", "relative_intensity": null, "raman_active": true, "kinetic_energy": "C 65%, N 21%", "motion": "bends C₄H₄O₂N₂ groups"}, {"frequency_cm-1": 703, "symmetry": "Ag", "relative_intensity": null, "raman_active": true, "kinetic_energy": "C 49%, N 38%", "motion": "bends C₄H₄O₂N₂ groups"}, {"frequency_cm-1": 710, "symmetry": "Ag", "relative_intensity": null, "raman_active": true, "kinetic_energy": "N 54%, C 32%", "motion": "bends C₄H₄O₂N₂ groups"}, {"frequency_cm-1": 816, "symmetry": "Au", "relative_intensity": 23, "raman_active": false, "kinetic_energy": "O 50%, C 36%", "motion": "bends C₄H₄O₂N₂ groups"}, {"frequency_cm-1": 822, "symmetry": "Au", "relative_intensity": 12, "raman_active": false, "kinetic_energy": "O 48%, C 35%", "motion": "bends C₄H₄O₂N₂ groups"}, {"frequency_cm-1": 828, "symmetry": "Ag", "relative_intensity": null, "raman_active": true, "kinetic_energy": "H 80%, C 19%", "motion": "bends C₄H₄O₂N₂ groups"}, {"frequency_cm-1": 847, "symmetry": "Ag", "relative_intensity": null, "raman_active": true, "kinetic_energy": "H 81%, C 18%", "motion": "bends C₄H₄O₂N₂ groups"}, {"frequency_cm-1": 852, "symmetry": "Au", "relative_intensity": 2, "raman_active": false, "kinetic_energy": "H 61%, C 20%, N 15%", "motion": "bends C₄H₄O₂N₂ groups"}, {"frequency_cm-1": 864, "symmetry": "Au", "relative_intensity": 3, "raman_active": false, "kinetic_energy": "H 65%, C 18%, N 15%", "motion": "bends C₄H₄O₂N₂ groups"}, {"frequency_cm-1": 867, "symmetry": "Ag", "relative_intensity": null, "raman_active": true, "kinetic_energy": "N 41%, S 38%, C 20%", "motion": "stretches C–S"}, {"frequency_cm-1": 871, "symmetry": "Au", "relative_intensity": 0, "raman_active": false, "kinetic_energy": "N 41%, S 36%, C 21%", "motion": "stretches C–S"}, {"frequency_cm-1": 890, "symmetry": "Ag", "relative_intensity": null, "raman_active": true, "kinetic_energy": "C 75%, O 16%"}, {"frequency_cm-1": 893, "symmetry": "Ag", "relative_intensity": null, "raman_active": true, "kinetic_energy": "C 75%, O 16%"}, {"frequency_cm-1": 944, "symmetry": "Ag", "relative_intensity": null, "raman_active": true, "kinetic_energy": "H 79%, C 20%", "motion": "bends C₄H₄O₂N₂ groups"}, {"frequency_cm-1": 954, "symmetry": "Au", "relative_intensity": 0, "raman_active": false, "kinetic_energy": "H 75%, C 25%", "motion": "bends C₄H₄O₂N₂ groups"}, {"frequency_cm-1": 962, "symmetry": "Ag", "relative_intensity": null, "raman_active": true, "kinetic_energy": "H 81%, C 18%", "motion": "bends C₄H₄O₂N₂ groups"}, {"frequency_cm-1": 966, "symmetry": "Au", "relative_intensity": 1, "raman_active": false, "kinetic_energy": "H 76%, C 24%", "motion": "bends C₄H₄O₂N₂ groups"}, {"frequency_cm-1": 1069, "symmetry": "Au", "relative_intensity": 8, "raman_active": false, "kinetic_energy": "C 61%, H 36%", "motion": "bends C₄H₄O₂N₂ groups"}, {"frequency_cm-1": 1070, "symmetry": "Au", "relative_intensity": 2, "raman_active": false, "kinetic_energy": "C 64%, H 34%", "motion": "bends C₄H₄O₂N₂ groups"}, {"frequency_cm-1": 1109, "symmetry": "Au", "relative_intensity": 0, "raman_active": false, "kinetic_energy": "H 65%, C 19%, N 15%", "motion": "bends C₄H₄O₂N₂ groups"}, {"frequency_cm-1": 1123, "symmetry": "Au", "relative_intensity": 0, "raman_active": false, "kinetic_energy": "H 65%, C 18%, N 17%", "motion": "bends C₄H₄O₂N₂ groups"}, {"frequency_cm-1": 1194, "symmetry": "Ag", "relative_intensity": null, "raman_active": true, "kinetic_energy": "H 85%", "motion": "bends C₄H₄O₂N₂ groups"}, {"frequency_cm-1": 1207, "symmetry": "Ag", "relative_intensity": null, "raman_active": true, "kinetic_energy": "H 85%", "motion": "bends C₄H₄O₂N₂ groups"}, {"frequency_cm-1": 1255, "symmetry": "Au", "relative_intensity": 16, "raman_active": false, "kinetic_energy": "N 52%, O 19%", "motion": "stretches N–O"}, {"frequency_cm-1": 1274, "symmetry": "Au", "relative_intensity": 8, "raman_active": false, "kinetic_energy": "N 45%, C 37%, H 15%", "motion": "stretches C–N antisymmetrically"}, {"frequency_cm-1": 1279, "symmetry": "Au", "relative_intensity": 34, "raman_active": false, "kinetic_energy": "N 49%, C 18%, O 17%", "motion": "stretches N–O"}, {"frequency_cm-1": 1285, "symmetry": "Au", "relative_intensity": 0, "raman_active": false, "kinetic_energy": "N 44%, C 41%, H 15%", "motion": "stretches C–N antisymmetrically"}, {"frequency_cm-1": 1300, "symmetry": "Ag", "relative_intensity": null, "raman_active": true, "kinetic_energy": "N 57%, O 28%", "motion": "stretches N–O"}, {"frequency_cm-1": 1305, "symmetry": "Ag", "relative_intensity": null, "raman_active": true, "kinetic_energy": "N 55%, O 27%", "motion": "stretches N–O"}, {"frequency_cm-1": 1336, "symmetry": "Ag", "relative_intensity": null, "raman_active": true, "kinetic_energy": "H 78%", "motion": "bends C₄H₄O₂N₂ groups"}, {"frequency_cm-1": 1346, "symmetry": "Ag", "relative_intensity": null, "raman_active": true, "kinetic_energy": "H 78%, N 15%", "motion": "bends C₄H₄O₂N₂ groups"}, {"frequency_cm-1": 1475, "symmetry": "Au", "relative_intensity": 32, "raman_active": false, "kinetic_energy": "H 43%, C 35%, N 21%"}, {"frequency_cm-1": 1488, "symmetry": "Au", "relative_intensity": 17, "raman_active": false, "kinetic_energy": "H 45%, C 35%, N 20%"}, {"frequency_cm-1": 1510, "symmetry": "Ag", "relative_intensity": null, "raman_active": true, "kinetic_energy": "N 48%, C 46%", "motion": "stretches C–N antisymmetrically"}, {"frequency_cm-1": 1514, "symmetry": "Ag", "relative_intensity": null, "raman_active": true, "kinetic_energy": "N 50%, C 46%", "motion": "stretches C–N antisymmetrically"}, {"frequency_cm-1": 1520, "symmetry": "Au", "relative_intensity": 2, "raman_active": false, "kinetic_energy": "C 67%, H 23%", "motion": "stretches C–C"}, {"frequency_cm-1": 1521, "symmetry": "Au", "relative_intensity": 3, "raman_active": false, "kinetic_energy": "C 67%, H 23%", "motion": "stretches C–C"}, {"frequency_cm-1": 1668, "symmetry": "Ag", "relative_intensity": null, "raman_active": true, "kinetic_energy": "C 78%"}, {"frequency_cm-1": 1673, "symmetry": "Ag", "relative_intensity": null, "raman_active": true, "kinetic_energy": "C 78%"}, {"frequency_cm-1": 2064, "symmetry": "Au", "relative_intensity": 100, "raman_active": false, "kinetic_energy": "C 61%, N 38%", "motion": "stretches C–N"}, {"frequency_cm-1": 2082, "symmetry": "Ag", "relative_intensity": null, "raman_active": true, "kinetic_energy": "C 61%, N 38%", "motion": "stretches C–N"}, {"frequency_cm-1": 3180, "symmetry": "Au", "relative_intensity": 6, "raman_active": false, "kinetic_energy": "H 91%", "motion": "stretches C–H"}, {"frequency_cm-1": 3180, "symmetry": "Ag", "relative_intensity": null, "raman_active": true, "kinetic_energy": "H 91%", "motion": "stretches C–H"}, {"frequency_cm-1": 3191, "symmetry": "Au", "relative_intensity": 10, "raman_active": false, "kinetic_energy": "H 91%", "motion": "stretches C–H"}, {"frequency_cm-1": 3193, "symmetry": "Ag", "relative_intensity": null, "raman_active": true, "kinetic_energy": "H 91%", "motion": "stretches C–H"}, {"frequency_cm-1": 3202, "symmetry": "Au", "relative_intensity": 11, "raman_active": false, "kinetic_energy": "H 91%", "motion": "stretches C–H"}, {"frequency_cm-1": 3203, "symmetry": "Ag", "relative_intensity": null, "raman_active": true, "kinetic_energy": "H 91%", "motion": "stretches C–H"}, {"frequency_cm-1": 3231, "symmetry": "Au", "relative_intensity": 6, "raman_active": false, "kinetic_energy": "H 91%", "motion": "stretches C–H"}, {"frequency_cm-1": 3232, "symmetry": "Ag", "relative_intensity": null, "raman_active": true, "kinetic_energy": "H 91%", "motion": "stretches C–H"}]}, "ground_state": {"method": "r²SCAN+rVV10", "program": "dft", "energy_above_hull_meV_per_atom": 455, "magnetic_order": "antiferromagnetic"}, "notes_on_the_results": {"notes": ["The Born charges, as means over directions and each element's atoms, are 2.97 for Mn, 0.24 for C, −1.61 for O, 0.12 for N, 0.26 for H and −0.89 for S. A line's dipole needn't follow from the mean Born charges, since their principal values run from 2.24 to 3.75 for Mn, from −0.55 to 3.64 for C, from −3.51 to −0.60 for O, from −3.40 to 3.07 for N and from −2.00 to −0.32 for S.", "The remaining notes are on the crystal's structure and ground state.", "Its volume ends 5% smaller than in the measured structure from which it began. The calculation leaves out thermal and zero-point expansion."]}, "run_times": {"this_property": ["r²SCAN+rVV10 finite-difference Γ-point phonons with their ground state (62 atoms, 40 k-points, spin-polarised): 3.0 h on 16 vCPUs (Intel Xeon).", "r²SCAN+rVV10 single point with Berry-phase polarisation, 94 runs (62 atoms, 96 k-points, spin-polarised): 95 s to 5.5 min each on 16 vCPUs, summing to 5.4 h.", "HSE06 single point (62 atoms, 18 k-points, spin-polarised): 2.3 min on 16 vCPUs (Intel Xeon).", "HSE06 DFPT permittivity and Born charges with their ground state (62 atoms, 18 k-points, further k-points of its own for the field's response, spin-polarised): 21 min on 32 vCPUs (Intel Xeon).", "Together these used 146 vCPU-hours."]}}